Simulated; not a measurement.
{"formula": "Tl3Nd2DyTe6", "space_group": "C2/m", "property": "Bader charges", "method": {"name": "r²SCAN+rVV10, with Bader's analysis of the density", "program": "our DFT code", "known_error": "In our tests on ten compounds of lanthanides with 4f in the core, our DFT code's charge on the lanthanide was 0.03 to 0.08 e higher than VASP's, and no other element's differed by more."}, "notes": ["A Bader charge is not an oxidation state: in a salt it's usually smaller, and in an alloy it also counts how the atoms share the space.", "Our own script averages the atoms' charges, and gives any maximum of the density on a bond between two like atoms of a non-metal or metalloid to those atoms.", "The values leave out spin–orbit coupling.", "The remaining notes are on the crystal's structure and ground state.", "Nd and Dy are calculated as trivalent, with their 4f electrons held in the core, so those moments and levels are left out. Their PAW files are pslibrary's, regenerated with an added f projector that was set by agreement with VASP.", "Without spin–orbit coupling, a narrow gap in r²SCAN+rVV10 of a compound of Sb, Te, Hg or Tl can be too wide as well as too narrow.", "With spin–orbit coupling a gap in r²SCAN+rVV10 is usually too narrow, so it needn't be nearer the real one than the gap without.", "The ground state's values with spin–orbit coupling are our DFT code's without it, plus the changes that VASP finds in r²SCAN, since our DFT code can't add it with our PAW files that hold 4f electrons in the core."], "caution": "The crystal's structure or ground state is in some doubt; see the notes after the results.", "values": {"mean_charges_e": {"Tl": 0.5, "Nd": 1.75, "Dy": 1.77, "Te": -1.12}, "mean_basin_volumes_Å3": {"Tl": 32.1, "Nd": 21.5, "Dy": 18.1, "Te": 44.2}}, "structure": {"cell": {"a": 7.772, "b": 13.459, "c": 8.483, "beta": 107.78}, "sites": [["Tl", "2a", 0, 0, 0], ["Tl", "4g", 0, 0.3306, 0], ["Nd", "4h", 0, 0.1662, 0.5], ["Dy", "2d", 0, 0.5, 0.5], ["Te", "4i", 0.2489, 0, 0.7224], ["Te", "8j", 0.2359, 0.3373, 0.7198]], "relaxed_in": "r²SCAN+rVV10", "starting_structure": "a calculated one from the Alexandria database"}, "ground_state": {"method": "r²SCAN+rVV10", "program": "our DFT code", "energy_above_hull_meV_per_atom": 2, "magnetic_order_without_4f_moments": "none"}, "notes_on_the_results": {"notes": ["The remaining notes are on the crystal's structure and ground state.", "The ground state's band edges weren't searched for again with spin–orbit coupling, so its gap with that may be too wide."]}, "run_times": {"this_property": ["Our DFT code, r²SCAN+rVV10 single point with Bader charges (12 atoms, 100 k-points): 14 s on 16 vCPUs (Intel Xeon)."]}}